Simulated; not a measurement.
{"formula": "Ba2MgPd4Bi3", "space_group": "P-4m2", "property": "plasma frequency and Fermi velocity", "method": {"name": "r²SCAN+rVV10", "program": "The DFT code and BoltzTraP2 26.3.1", "known_error": "In our tests on 28 metals, its plasma frequencies missed the measured ones by 13% in the median and were mostly too high, most of all in the magnets Fe and FeSn, at 1.7 and 2.6 times the measured."}, "notes": ["BoltzTraP2 interpolated the bands from 544 irreducible k-points. The sums over the Fermi surface are at 300 K, without spin–orbit coupling. The plasma frequency is Drude's, unscreened. All electrons are taken to have one mean free path λ, which isn't calculated. Correlations that make electrons heavier are left out."], "structure": {"cell": {"a": 4.797, "c": 10.963}, "sites": [["Ba", "2g", 0, 0.5, 0.2596], ["Mg", "1a", 0, 0, 0], ["Pd", "1c", 0.5, 0.5, 0.5], ["Pd", "1d", 0, 0, 0.5], ["Pd", "2g", 0, 0.5, 0.8783], ["Bi", "1b", 0.5, 0.5, 0], ["Bi", "2g", 0, 0.5, 0.6263]], "relaxed_in": "r²SCAN+rVV10", "starting_structure": "a calculated one from the Alexandria database"}, "values": {"plasma_frequency_eV": 3.63, "rms_fermi_velocity_1e5_m_per_s": 5.06, "resistivity_times_mean_free_path_1e-16_ohm_m2": 20.5, "lowest_plasma_frequency_eV": 2.28, "highest_plasma_frequency_eV": 4.14, "resistivity_times_mean_free_path_along_best_axis_1e-16_ohm_m2": 15.9, "resistivity_times_mean_free_path_along_worst_axis_1e-16_ohm_m2": 47.8}, "ground_state": {"method": "r²SCAN+rVV10", "program": "dft", "energy_above_hull_meV_per_atom": 54, "magnetic_order": "none"}, "notes_on_the_results": {"notes": ["The plasma frequency is 4.14 eV in the ab plane and 2.28 along c, with a root mean square of 3.63. On their own k-mesh, these sums have 0.50 states per eV and atom at the Fermi level.", "The resistivity times λ is 15.9 × 10⁻¹⁶ Ω m² in the ab plane and 47.8 along c, with a harmonic mean of 20.5."]}, "run_times": {"this_property": ["r²SCAN+rVV10 single point with band energies, 7 runs (10 atoms, 192 k-points): from 13 s (bands at 40 k-points) to 44 s (bands at 320 k-points) on 16 vCPUs (AMD EPYC), summing to 3.3 min.", "BoltzTraP2, band interpolation and Boltzmann transport, 4 runs (10 atoms, 7 bands): from 4 s (92 irreducible k-points) to 7 s (544 irreducible k-points) on 4 vCPUs (AMD EPYC), summing to 20 s.", "Together these used 54 vCPU-minutes."]}}